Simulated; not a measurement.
{"series": "Ions by the loss of F from MF5, in the gas", "what_changes": "the central atom, M", "about": "These values are gathered from the members' own records, and the series may have further members that aren't given here. A pair of members is compared in the methods that have both. The methods disagree on it if two put it in opposite orders, each by more than any stated margin, and it's otherwise too close to tell if one is within that margin. Signs are counted likewise. A percentage is null where the mean size is within the margin. Agreement between methods doesn't show that they're right.", "quantities": [{"quantity": "the threshold at 0 K of dissociative attachment, with the electron on what is lost, in eV", "methods_and_checks": ["A threshold is the least energy that an electron has to bring for the parts at rest, with no barrier or resonance calculated, and a negative one means that the step gives out energy. Single points in PySCF, in a triple-zeta basis with diffuse functions (quadruple zeta for CCSD(T)), on ωB97X-D3(BJ) structures, with a shared spin–orbit shift and, unless the value is vertical, zero-point energy. A member may never have been made. Each ion has the lowest form that any start reached. Other isomers weren't searched for, and may lie lower. Thresholds of attachment aren't checked against measurements."], "members": [{"member": "e⁻ + VF5 → VF4 + F⁻", "note": "CCSD(T) is unsure, since its triples move it by 0.96 eV for this value. VF4 keeps 1 imaginary mode, of up to 88i cm⁻¹, which pushing the atoms that way didn't remove.", "ωB97M-V": -0.94, "PBE0-D3(BJ)": -0.7, "r²SCAN-D4": 0.09, "B2GP-PLYP-D3(BJ)": -0.5, "CCSD(T)": -0.64}, {"member": "e⁻ + NbF5 → NbF4 + F⁻", "ωB97M-V": 1.9, "PBE0-D3(BJ)": 1.96, "r²SCAN-D4": 2.23, "B2GP-PLYP-D3(BJ)": 1.95, "CCSD(T)": 1.98}, {"member": "e⁻ + TaF5 → TaF4 + F⁻", "ωB97M-V": 2.63, "PBE0-D3(BJ)": 2.66, "r²SCAN-D4": 2.81, "B2GP-PLYP-D3(BJ)": 2.67, "CCSD(T)": 2.67}, {"member": "e⁻ + CrF5 → CrF4 + F⁻", "note": "ωB97M-V is 0.37 eV from CCSD(T) for this value, so the main value is unsure. CCSD(T) is unsure, since its triples move it by 1.13 eV for this value.", "ωB97M-V": -2.36, "PBE0-D3(BJ)": -2.08, "r²SCAN-D4": -1.27, "B2GP-PLYP-D3(BJ)": -1.79, "CCSD(T)": -1.99}, {"member": "e⁻ + MoF5 → MoF4 + F⁻", "ωB97M-V": 0.62, "PBE0-D3(BJ)": 0.7, "r²SCAN-D4": 1.06, "B2GP-PLYP-D3(BJ)": 0.65, "CCSD(T)": 0.67}, {"member": "e⁻ + WF5 → WF4 + F⁻", "ωB97M-V": 1.25, "PBE0-D3(BJ)": 1.47, "r²SCAN-D4": 1.59, "B2GP-PLYP-D3(BJ)": 1.29, "CCSD(T)": 1.2}, {"member": "e⁻ + ReF5 → ReF4 + F⁻", "ωB97M-V": 0.71, "PBE0-D3(BJ)": 0.76, "r²SCAN-D4": 0.97, "B2GP-PLYP-D3(BJ)": 0.71, "CCSD(T)": 0.63}, {"member": "e⁻ + RuF5 → RuF4 + F⁻", "ωB97M-V": -0.85, "PBE0-D3(BJ)": -0.67, "r²SCAN-D4": -0.24, "B2GP-PLYP-D3(BJ)": -0.76, "CCSD(T)": -0.87}, {"member": "e⁻ + OsF5 → OsF4 + F⁻", "note": "The methods disagree on the spin of OsF4: the triplet is lower in r²SCAN-D4, by up to 0.07 eV. The relaxed OsF4 is taken as the quintet in every method.", "ωB97M-V": -0.23, "PBE0-D3(BJ)": -0.11, "r²SCAN-D4": 0.21, "B2GP-PLYP-D3(BJ)": -0.22, "CCSD(T)": -0.34}, {"member": "e⁻ + RhF5 → RhF4 + F⁻", "ωB97M-V": -1.95, "PBE0-D3(BJ)": -1.78, "r²SCAN-D4": -1.43, "B2GP-PLYP-D3(BJ)": -1.86, "CCSD(T)": -1.92}, {"member": "e⁻ + IrF5 → IrF4 + F⁻", "note": "The spin–orbit shift, which is only rough for a transition metal's ions, is 0.32 eV for this value.", "ωB97M-V": -1.46, "PBE0-D3(BJ)": -1.29, "r²SCAN-D4": -1.1, "B2GP-PLYP-D3(BJ)": -1.43, "CCSD(T)": -1.49}, {"member": "e⁻ + PtF5 → PtF4 + F⁻", "ωB97M-V": -2.07, "PBE0-D3(BJ)": -1.94, "r²SCAN-D4": -1.71, "B2GP-PLYP-D3(BJ)": -2.04, "CCSD(T)": -2.03}, {"member": "e⁻ + PF5 → PF4 + F⁻", "ωB97M-V": 2.23, "PBE0-D3(BJ)": 2.14, "r²SCAN-D4": 2.13, "B2GP-PLYP-D3(BJ)": 2.15, "CCSD(T)": 2.35}, {"member": "e⁻ + AsF5 → AsF4 + F⁻", "note": "ωB97M-V is 0.36 eV from CCSD(T) for this value, so the main value is unsure.", "ωB97M-V": 0.86, "PBE0-D3(BJ)": 0.86, "r²SCAN-D4": 0.89, "B2GP-PLYP-D3(BJ)": 0.92, "CCSD(T)": 1.22}, {"member": "e⁻ + SbF5 → SbF4 + F⁻", "note": "ωB97M-V is 0.38 eV from CCSD(T) for this value, so the main value is unsure.", "ωB97M-V": 0.8, "PBE0-D3(BJ)": 0.78, "r²SCAN-D4": 0.86, "B2GP-PLYP-D3(BJ)": 0.86, "CCSD(T)": 1.18}, {"member": "e⁻ + BiF5 → BiF4 + F⁻", "note": "ωB97M-V is 0.44 eV from CCSD(T) for this value, so the main value is unsure.", "ωB97M-V": -0.82, "PBE0-D3(BJ)": -0.9, "r²SCAN-D4": -0.76, "B2GP-PLYP-D3(BJ)": -0.75, "CCSD(T)": -0.38}, {"member": "e⁻ + SF5 → SF4 + F⁻", "ωB97M-V": -1.74, "PBE0-D3(BJ)": -1.45, "r²SCAN-D4": -1.28, "B2GP-PLYP-D3(BJ)": -1.74, "CCSD(T)": -1.73}, {"member": "e⁻ + SeF5 → SeF4 + F⁻", "ωB97M-V": -2.12, "PBE0-D3(BJ)": -1.92, "r²SCAN-D4": -1.75, "B2GP-PLYP-D3(BJ)": -2.2, "CCSD(T)": -2.14}, {"member": "e⁻ + TeF5 → TeF4 + F⁻", "ωB97M-V": -1.67, "PBE0-D3(BJ)": -1.51, "r²SCAN-D4": -1.32, "B2GP-PLYP-D3(BJ)": -1.73, "CCSD(T)": -1.62}, {"member": "e⁻ + ClF5 → ClF4 + F⁻", "ωB97M-V": -1.56, "PBE0-D3(BJ)": -1.6, "r²SCAN-D4": -1.57, "B2GP-PLYP-D3(BJ)": -1.74, "CCSD(T)": -1.58}, {"member": "e⁻ + BrF5 → BrF4 + F⁻", "ωB97M-V": -0.94, "PBE0-D3(BJ)": -0.96, "r²SCAN-D4": -0.92, "B2GP-PLYP-D3(BJ)": -1.06, "CCSD(T)": -0.82}, {"member": "e⁻ + IF5 → IF4 + F⁻", "ωB97M-V": 0.42, "PBE0-D3(BJ)": 0.38, "r²SCAN-D4": 0.45, "B2GP-PLYP-D3(BJ)": 0.32, "CCSD(T)": 0.63}], "agreement": {"margin": 0.05, "all methods": {"on_each_member's_sign": {"agree": 20, "disagree": 2}, "on_each_pair's_order": {"agree": 203, "disagree": 17, "too_close_to_tell": 11}}, "PBE0-D3(BJ) against ωB97M-V": {"on_each_member's_sign": {"agree": 22, "disagree": 0}, "on_each_pair's_order": {"agree": 222, "disagree": 4, "too_close_to_tell": 5}, "mean_difference": 0.095, "mean_absolute_difference_as_percent_of_the_mean_size": 8.9, "mean_absolute_difference_in_changes_between_members_as_percent_of_their_mean_size": 7.8}, "r²SCAN-D4 against ωB97M-V": {"on_each_member's_sign": {"agree": 20, "disagree": 2}, "on_each_pair's_order": {"agree": 209, "disagree": 15, "too_close_to_tell": 7}, "mean_difference": 0.329, "mean_absolute_difference_as_percent_of_the_mean_size": 24.7, "mean_absolute_difference_in_changes_between_members_as_percent_of_their_mean_size": 18.9}, "B2GP-PLYP-D3(BJ) against ωB97M-V": {"on_each_member's_sign": {"agree": 22, "disagree": 0}, "on_each_pair's_order": {"agree": 218, "disagree": 5, "too_close_to_tell": 8}, "mean_difference": 0.045, "mean_absolute_difference_as_percent_of_the_mean_size": 7.4, "mean_absolute_difference_in_changes_between_members_as_percent_of_their_mean_size": 9.0}, "CCSD(T) against ωB97M-V": {"on_each_member's_sign": {"agree": 22, "disagree": 0}, "on_each_pair's_order": {"agree": 216, "disagree": 2, "too_close_to_tell": 13}, "mean_difference": 0.103, "mean_absolute_difference_as_percent_of_the_mean_size": 9.7, "mean_absolute_difference_in_changes_between_members_as_percent_of_their_mean_size": 10.4}}}, {"quantity": "the threshold at 0 K of dissociative ionisation, in eV", "methods_and_checks": ["A threshold is the least energy that an electron has to bring for the parts at rest, with no barrier or resonance calculated, and a negative one means that the step gives out energy. Single points in PySCF, in a triple-zeta basis with diffuse functions (quadruple zeta for CCSD(T)), on ωB97X-D3(BJ) structures, with a shared spin–orbit shift and, unless the value is vertical, zero-point energy. A member may never have been made. Each ion has the lowest form that any start reached. Other isomers weren't searched for, and may lie lower. The check that follows covers only the members that are marked as within it. On 16 measured thresholds of dissociative ionisation (of halomethanes, three hydrides and three carbonyls), ωB97M-V is off by a mean of 0.25 eV (2.1%), which passes the limit of 3% that was set beforehand, as do its trends."], "members": [{"member": "e⁻ + VF5 → VF4⁺ + F + 2 e⁻", "ωB97M-V": 13.12, "PBE0-D3(BJ)": 13.08, "r²SCAN-D4": 13.3, "B2GP-PLYP-D3(BJ)": 13.04, "CCSD(T)": 13.11}, {"member": "e⁻ + NbF5 → NbF4⁺ + F + 2 e⁻", "ωB97M-V": 13.48, "PBE0-D3(BJ)": 13.37, "r²SCAN-D4": 13.52, "B2GP-PLYP-D3(BJ)": 13.47, "CCSD(T)": 13.52}, {"member": "e⁻ + CrF5 → CrF4⁺ + F + 2 e⁻", "ωB97M-V": 13.2, "PBE0-D3(BJ)": 13.17, "r²SCAN-D4": 13.39, "B2GP-PLYP-D3(BJ)": 13.11, "CCSD(T)": 13.21}, {"member": "e⁻ + MoF5 → MoF4⁺ + F + 2 e⁻", "ωB97M-V": 13.51, "PBE0-D3(BJ)": 13.41, "r²SCAN-D4": 13.54, "B2GP-PLYP-D3(BJ)": 13.47, "CCSD(T)": 13.54}, {"member": "e⁻ + WF5 → WF4⁺ + F + 2 e⁻", "ωB97M-V": 13.65, "PBE0-D3(BJ)": 13.5, "r²SCAN-D4": 13.57, "B2GP-PLYP-D3(BJ)": 13.6, "CCSD(T)": 13.64}, {"member": "e⁻ + ReF5 → ReF4⁺ + F + 2 e⁻", "ωB97M-V": 13.86, "PBE0-D3(BJ)": 13.72, "r²SCAN-D4": 13.81, "B2GP-PLYP-D3(BJ)": 13.8, "CCSD(T)": 13.88}, {"member": "e⁻ + RuF5 → RuF4⁺ + F + 2 e⁻", "note": "The methods disagree on the spin of RuF4⁺: the quartet is lower in r²SCAN-D4, by up to 0.04 eV. The relaxed RuF4⁺ is taken as the doublet in every method.", "ωB97M-V": 14.06, "PBE0-D3(BJ)": 14.16, "r²SCAN-D4": 14.44, "B2GP-PLYP-D3(BJ)": 14.13, "CCSD(T)": 14.24}, {"member": "e⁻ + OsF5 → OsF4⁺ + F + 2 e⁻", "note": "The methods disagree on the spin of OsF4⁺: the doublet is lower in ωB97M-V, by up to 0.08 eV. The relaxed OsF4⁺ is taken as the quartet in every method.", "ωB97M-V": 14.44, "PBE0-D3(BJ)": 14.24, "r²SCAN-D4": 14.25, "B2GP-PLYP-D3(BJ)": 14.27, "CCSD(T)": 14.37}, {"member": "e⁻ + RhF5 → RhF4⁺ + F + 2 e⁻", "note": "The methods disagree on the spin of RhF4⁺: the triplet is lower in r²SCAN-D4, by up to 0.02 eV. The relaxed RhF4⁺ is taken as the singlet in every method.", "ωB97M-V": 13.75, "PBE0-D3(BJ)": 13.86, "r²SCAN-D4": 14.15, "B2GP-PLYP-D3(BJ)": 13.76, "CCSD(T)": 13.77}, {"member": "e⁻ + IrF5 → IrF4⁺ + F + 2 e⁻", "note": "The quintet of IrF4⁺ lies too close to its triplet to be sure of its spin. The singlet of IrF4⁺ lies too close to its triplet to be sure of its spin.", "ωB97M-V": 14.14, "PBE0-D3(BJ)": 13.94, "r²SCAN-D4": 13.79, "B2GP-PLYP-D3(BJ)": 13.83, "CCSD(T)": 13.99}, {"member": "e⁻ + PtF5 → PtF4⁺ + F + 2 e⁻", "ωB97M-V": 14.05, "PBE0-D3(BJ)": 13.74, "r²SCAN-D4": 13.62, "B2GP-PLYP-D3(BJ)": 13.72, "CCSD(T)": 14.01}, {"member": "e⁻ + PF5 → PF4⁺ + F + 2 e⁻", "ωB97M-V": 13.13, "PBE0-D3(BJ)": 13.06, "r²SCAN-D4": 13.16, "B2GP-PLYP-D3(BJ)": 13.05, "CCSD(T)": 13.11}, {"member": "e⁻ + AsF5 → AsF4⁺ + F + 2 e⁻", "ωB97M-V": 13.72, "PBE0-D3(BJ)": 13.64, "r²SCAN-D4": 13.8, "B2GP-PLYP-D3(BJ)": 13.68, "CCSD(T)": 13.72}, {"member": "e⁻ + SbF5 → SbF4⁺ + F + 2 e⁻", "ωB97M-V": 14.1, "PBE0-D3(BJ)": 14.0, "r²SCAN-D4": 14.18, "B2GP-PLYP-D3(BJ)": 14.07, "CCSD(T)": 14.14}, {"member": "e⁻ + BiF5 → BiF4⁺ + F + 2 e⁻", "ωB97M-V": 13.83, "PBE0-D3(BJ)": 13.72, "r²SCAN-D4": 13.9, "B2GP-PLYP-D3(BJ)": 13.78, "CCSD(T)": 13.78}, {"member": "e⁻ + SF5 → SF4⁺ + F + 2 e⁻", "ωB97M-V": 13.33, "PBE0-D3(BJ)": 13.32, "r²SCAN-D4": 13.45, "B2GP-PLYP-D3(BJ)": 13.33, "CCSD(T)": 13.39}, {"member": "e⁻ + SeF5 → SeF4⁺ + F + 2 e⁻", "ωB97M-V": 13.61, "PBE0-D3(BJ)": 13.55, "r²SCAN-D4": 13.69, "B2GP-PLYP-D3(BJ)": 13.62, "CCSD(T)": 13.66}, {"member": "e⁻ + TeF5 → TeF4⁺ + F + 2 e⁻", "ωB97M-V": 13.86, "PBE0-D3(BJ)": 13.76, "r²SCAN-D4": 13.91, "B2GP-PLYP-D3(BJ)": 13.88, "CCSD(T)": 13.94}, {"member": "e⁻ + ClF5 → ClF4⁺ + F + 2 e⁻", "ωB97M-V": 12.75, "PBE0-D3(BJ)": 12.77, "r²SCAN-D4": 13.03, "B2GP-PLYP-D3(BJ)": 12.78, "CCSD(T)": 12.76}, {"member": "e⁻ + BrF5 → BrF4⁺ + F + 2 e⁻", "ωB97M-V": 13.18, "PBE0-D3(BJ)": 13.18, "r²SCAN-D4": 13.36, "B2GP-PLYP-D3(BJ)": 13.19, "CCSD(T)": 13.18}, {"member": "e⁻ + IF5 → IF4⁺ + F + 2 e⁻", "ωB97M-V": 13.44, "PBE0-D3(BJ)": 13.39, "r²SCAN-D4": 13.52, "B2GP-PLYP-D3(BJ)": 13.41, "CCSD(T)": 13.45}], "agreement": {"margin": 0.05, "all methods": {"on_each_member's_sign": {"agree": 21, "disagree": 0}, "on_each_pair's_order": {"agree": 171, "disagree": 15, "too_close_to_tell": 24}}, "PBE0-D3(BJ) against ωB97M-V": {"on_each_member's_sign": {"agree": 21, "disagree": 0}, "on_each_pair's_order": {"agree": 186, "disagree": 5, "too_close_to_tell": 19}, "mean_difference": -0.0776, "mean_absolute_difference_as_percent_of_the_mean_size": 0.7, "mean_absolute_difference_in_changes_between_members_as_percent_of_their_mean_size": 22.4}, "r²SCAN-D4 against ωB97M-V": {"on_each_member's_sign": {"agree": 21, "disagree": 0}, "on_each_pair's_order": {"agree": 173, "disagree": 14, "too_close_to_tell": 23}, "mean_difference": 0.0557, "mean_absolute_difference_as_percent_of_the_mean_size": 1.2, "mean_absolute_difference_in_changes_between_members_as_percent_of_their_mean_size": 45.4}, "B2GP-PLYP-D3(BJ) against ωB97M-V": {"on_each_member's_sign": {"agree": 21, "disagree": 0}, "on_each_pair's_order": {"agree": 185, "disagree": 4, "too_close_to_tell": 21}, "mean_difference": -0.0581, "mean_absolute_difference_as_percent_of_the_mean_size": 0.5, "mean_absolute_difference_in_changes_between_members_as_percent_of_their_mean_size": 20.9}, "CCSD(T) against ωB97M-V": {"on_each_member's_sign": {"agree": 21, "disagree": 0}, "on_each_pair's_order": {"agree": 192, "disagree": 1, "too_close_to_tell": 17}, "mean_difference": 0.00952, "mean_absolute_difference_as_percent_of_the_mean_size": 0.3, "mean_absolute_difference_in_changes_between_members_as_percent_of_their_mean_size": 13.8}}}, {"quantity": "the threshold at 0 K of dissociative attachment, with the electron on what remains, in eV", "methods_and_checks": ["A threshold is the least energy that an electron has to bring for the parts at rest, with no barrier or resonance calculated, and a negative one means that the step gives out energy. Single points in PySCF, in a triple-zeta basis with diffuse functions (quadruple zeta for CCSD(T)), on ωB97X-D3(BJ) structures, with a shared spin–orbit shift and, unless the value is vertical, zero-point energy. A member may never have been made. Each ion has the lowest form that any start reached. Other isomers weren't searched for, and may lie lower. Thresholds of attachment aren't checked against measurements."], "members": [{"member": "e⁻ + VF5 → VF4⁻ + F", "note": "ωB97M-V is 0.37 eV from CCSD(T) for this value, so the main value is unsure. CCSD(T) is unsure, since its triples move it by 1.79 eV for this value.", "ωB97M-V": -0.82, "PBE0-D3(BJ)": -0.46, "r²SCAN-D4": 0.86, "B2GP-PLYP-D3(BJ)": -0.27, "CCSD(T)": -0.44}, {"member": "e⁻ + NbF5 → NbF4⁻ + F", "ωB97M-V": 3.57, "PBE0-D3(BJ)": 3.81, "r²SCAN-D4": 4.19, "B2GP-PLYP-D3(BJ)": 3.72, "CCSD(T)": 3.6}, {"member": "e⁻ + CrF5 → CrF4⁻ + F", "note": "ωB97M-V is 0.41 eV from CCSD(T) for this value, so the main value is unsure. CCSD(T) is unsure, since its triples move it by 2.00 eV for this value.", "ωB97M-V": -2.49, "PBE0-D3(BJ)": -2.09, "r²SCAN-D4": -0.74, "B2GP-PLYP-D3(BJ)": -1.8, "CCSD(T)": -2.08}, {"member": "e⁻ + MoF5 → MoF4⁻ + F", "note": "CCSD(T) is unsure, since its triples move it by 0.65 eV for this value.", "ωB97M-V": 1.5, "PBE0-D3(BJ)": 1.6, "r²SCAN-D4": 2.13, "B2GP-PLYP-D3(BJ)": 1.61, "CCSD(T)": 1.47}, {"member": "e⁻ + WF5 → WF4⁻ + F", "ωB97M-V": 2.55, "PBE0-D3(BJ)": 2.71, "r²SCAN-D4": 2.96, "B2GP-PLYP-D3(BJ)": 2.65, "CCSD(T)": 2.49}, {"member": "e⁻ + ReF5 → ReF4⁻ + F", "note": "The methods disagree on the spin of ReF4⁻: the quintet is lower in PBE0-D3(BJ) and B2GP-PLYP-D3(BJ), by up to 0.10 eV. The relaxed ReF4⁻ is taken as the triplet in every method.", "ωB97M-V": 0.91, "PBE0-D3(BJ)": 1.09, "r²SCAN-D4": 1.4, "B2GP-PLYP-D3(BJ)": 0.98, "CCSD(T)": 0.84}, {"member": "e⁻ + RuF5 → RuF4⁻ + F", "note": "CCSD(T) is unsure, since its triples move it by 0.78 eV for this value.", "ωB97M-V": -2.09, "PBE0-D3(BJ)": -1.7, "r²SCAN-D4": -0.98, "B2GP-PLYP-D3(BJ)": -1.84, "CCSD(T)": -2.03}, {"member": "e⁻ + OsF5 → OsF4⁻ + F", "ωB97M-V": -0.98, "PBE0-D3(BJ)": -0.7, "r²SCAN-D4": -0.25, "B2GP-PLYP-D3(BJ)": -0.88, "CCSD(T)": -1.04}, {"member": "e⁻ + RhF5 → RhF4⁻ + F", "note": "CCSD(T) is unsure, since its triples move it by 0.91 eV for this value.", "ωB97M-V": -3.73, "PBE0-D3(BJ)": -3.33, "r²SCAN-D4": -2.52, "B2GP-PLYP-D3(BJ)": -3.36, "CCSD(T)": -3.59}, {"member": "e⁻ + IrF5 → IrF4⁻ + F", "ωB97M-V": -2.44, "PBE0-D3(BJ)": -2.15, "r²SCAN-D4": -1.64, "B2GP-PLYP-D3(BJ)": -2.3, "CCSD(T)": -2.46}, {"member": "e⁻ + PtF5 → PtF4⁻ + F", "ωB97M-V": -4.07, "PBE0-D3(BJ)": -3.79, "r²SCAN-D4": -3.16, "B2GP-PLYP-D3(BJ)": -3.94, "CCSD(T)": -4.06}, {"member": "e⁻ + PF5 → PF4⁻ + F", "ωB97M-V": 2.44, "PBE0-D3(BJ)": 2.49, "r²SCAN-D4": 2.66, "B2GP-PLYP-D3(BJ)": 2.53, "CCSD(T)": 2.66}, {"member": "e⁻ + AsF5 → AsF4⁻ + F", "note": "ωB97M-V is 0.42 eV from CCSD(T) for this value, so the main value is unsure.", "ωB97M-V": -0.24, "PBE0-D3(BJ)": -0.18, "r²SCAN-D4": -0.01, "B2GP-PLYP-D3(BJ)": -0.12, "CCSD(T)": 0.19}, {"member": "e⁻ + SbF5 → SbF4⁻ + F", "note": "ωB97M-V is 0.43 eV from CCSD(T) for this value, so the main value is unsure.", "ωB97M-V": -0.54, "PBE0-D3(BJ)": -0.53, "r²SCAN-D4": -0.32, "B2GP-PLYP-D3(BJ)": -0.45, "CCSD(T)": -0.11}, {"member": "e⁻ + BiF5 → BiF4⁻ + F", "note": "ωB97M-V is 0.38 eV from CCSD(T) for this value, so the main value is unsure.", "ωB97M-V": -2.85, "PBE0-D3(BJ)": -2.82, "r²SCAN-D4": -2.52, "B2GP-PLYP-D3(BJ)": -2.8, "CCSD(T)": -2.46}, {"member": "e⁻ + SF5 → SF4⁻ + F", "ωB97M-V": 0.1, "PBE0-D3(BJ)": 0.11, "r²SCAN-D4": 0.18, "B2GP-PLYP-D3(BJ)": -0.05, "CCSD(T)": 0.14}, {"member": "e⁻ + SeF5 → SeF4⁻ + F", "ωB97M-V": -1.05, "PBE0-D3(BJ)": -1.06, "r²SCAN-D4": -0.88, "B2GP-PLYP-D3(BJ)": -1.19, "CCSD(T)": -0.9}, {"member": "e⁻ + TeF5 → TeF4⁻ + F", "ωB97M-V": -0.41, "PBE0-D3(BJ)": -0.44, "r²SCAN-D4": -0.16, "B2GP-PLYP-D3(BJ)": -0.47, "CCSD(T)": -0.13}, {"member": "e⁻ + ClF5 → ClF4⁻ + F", "ωB97M-V": -3.51, "PBE0-D3(BJ)": -3.53, "r²SCAN-D4": -3.38, "B2GP-PLYP-D3(BJ)": -3.92, "CCSD(T)": -3.7}, {"member": "e⁻ + BrF5 → BrF4⁻ + F", "ωB97M-V": -2.9, "PBE0-D3(BJ)": -2.89, "r²SCAN-D4": -2.68, "B2GP-PLYP-D3(BJ)": -3.15, "CCSD(T)": -2.87}, {"member": "e⁻ + IF5 → IF4⁻ + F", "ωB97M-V": -1.01, "PBE0-D3(BJ)": -1.05, "r²SCAN-D4": -0.76, "B2GP-PLYP-D3(BJ)": -1.15, "CCSD(T)": -0.78}], "agreement": {"margin": 0.05, "all methods": {"on_each_member's_sign": {"agree": 18, "disagree": 2, "too_close_to_tell": 1}, "on_each_pair's_order": {"agree": 189, "disagree": 13, "too_close_to_tell": 8}}, "PBE0-D3(BJ) against ωB97M-V": {"on_each_member's_sign": {"agree": 21, "disagree": 0}, "on_each_pair's_order": {"agree": 203, "disagree": 2, "too_close_to_tell": 5}, "mean_difference": 0.15, "mean_absolute_difference_as_percent_of_the_mean_size": 8.3, "mean_absolute_difference_in_changes_between_members_as_percent_of_their_mean_size": 7.3}, "r²SCAN-D4 against ωB97M-V": {"on_each_member's_sign": {"agree": 19, "disagree": 1, "too_close_to_tell": 1}, "on_each_pair's_order": {"agree": 194, "disagree": 10, "too_close_to_tell": 6}, "mean_difference": 0.592, "mean_absolute_difference_as_percent_of_the_mean_size": 30.9, "mean_absolute_difference_in_changes_between_members_as_percent_of_their_mean_size": 21.5}, "B2GP-PLYP-D3(BJ) against ωB97M-V": {"on_each_member's_sign": {"agree": 20, "disagree": 0, "too_close_to_tell": 1}, "on_each_pair's_order": {"agree": 200, "disagree": 3, "too_close_to_tell": 7}, "mean_difference": 0.0886, "mean_absolute_difference_as_percent_of_the_mean_size": 10.3, "mean_absolute_difference_in_changes_between_members_as_percent_of_their_mean_size": 10.8}, "CCSD(T) against ωB97M-V": {"on_each_member's_sign": {"agree": 20, "disagree": 1}, "on_each_pair's_order": {"agree": 199, "disagree": 3, "too_close_to_tell": 8}, "mean_difference": 0.133, "mean_absolute_difference_as_percent_of_the_mean_size": 9.1, "mean_absolute_difference_in_changes_between_members_as_percent_of_their_mean_size": 8.9}}}]}